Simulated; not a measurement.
{"formula": "RbKF2", "space_group": "R-3m", "property": "relaxed structure and formation energy", "method": {"name": "r²SCAN", "program": "dft", "known_error": "On oxides and halides in our tests, it missed measured formation enthalpies by 0.07 eV per atom and volumes by 1% on average. Its competing phases and elements may have used any of our builds. Put on one zero, their energies agreed within 0.13 meV per atom in nine of ten, but about one magnetic run in fifty ended in another state."}, "notes": ["A learned potential took the relaxation's first steps, and DFT finished it. No distortion of lower symmetry was looked for, except any that an order of spins or orbitals brings, so the crystal may be unstable against one.", "The hull is built from a list of measured and predicted phases of these elements, in the same method. Most of those were relaxed by a learned potential and then loosely by DFT, which in a few left the potential's cell as it was.", "The formation energy is relative to bcc Rb, bcc K and F₂ molecules.", "The gap of a halide in r²SCAN is typically 25 to 35% too narrow, by our tests."], "structure": {"cell": {"a": 3.867, "c": 19.02}, "sites": [["Rb", "3a", 0, 0, 0], ["K", "3b", 0, 0, 0.5], ["F", "6c", 0, 0, 0.2451]], "relaxed_in": "r²SCAN", "before_relaxation": {"source": "a calculated one from the Alexandria database", "space_group": "R-3m", "cell": {"a": 3.938, "c": 19.313}, "sites": [["Rb", "3a", 0, 0, 0], ["K", "3b", 0, 0, 0.5], ["F", "6c", 0, 0, 0.2456]]}}, "values": {"formation_energy_eV_per_atom": -2.894, "energy_above_hull_meV_per_atom": 5, "cohesive_energy_eV_per_atom": 3.73, "band_gap_eV": 6.65, "gap_is_direct": true, "least_direct_gap_eV": 6.65, "density_g_per_cm3": 3.29, "volume_Å3_per_atom": 20.53, "magnetic_order": "none", "dimensions_of_bonding": 3, "is_polar": false, "nearest_neighbours_Å": {"K–F": 2.69, "Rb–F": 2.79}, "neighbours": {"Rb": "6 F at 2.79 Å [RbF₆ octahedron]", "K": "6 F at 2.69 Å [KF₆ octahedron]", "F": "3 K at 2.69 Å and 3 Rb at 2.79 Å"}, "shortest_distances_of_other_pairs_Å": {"Rb–Rb": 3.87, "K–K": 3.87, "Rb–K": 3.88}, "lowest_mixture_of_other_formulas": [{"formula": "KF", "space_group": "Fm-3m", "share_of_atoms": 0.5, "formation_energy_eV_per_atom": -2.929, "structure_is_from": "the Materials Project"}, {"formula": "RbF", "space_group": "Fm-3m", "share_of_atoms": 0.5, "formation_energy_eV_per_atom": -2.87, "structure_is_from": "the Materials Project"}], "energy_above_that_mixture_meV_per_atom": 5}, "notes_on_the_results": {"notes": ["Learned potentials relaxed some other structures of this formula and put them higher, and DFT didn't calculate them. The nearest is in space group C2/c, and is estimated to lie about 155 meV per atom higher.", "The relaxed crystal is itself among the listed phases, one from Alexandria.", "No moments survive from a start with parallel spins.", "The band gap is direct, at Γ. The valence bands are as high at the zone-boundary point k = (0, 0.5, 1), to within 0.01 eV. Here k is in the reciprocal axes of the conventional cell."]}, "run_times": {"relaxation_and_ground_state": ["The learned potential PET-MAD, first guess at the structure, which DFT may not use (4 atoms): 10 s on 4 vCPUs (AMD EPYC).", "r²SCAN single point, 2 runs (4 atoms): 4 s (108 k-points, spin-polarised) and 5 s (500 k-points) on 4 vCPUs (Intel Xeon).", "r²SCAN relaxation (4 atoms, 108 k-points, 4 steps): 5 s on 4 vCPUs (Intel Xeon).", "r²SCAN single point with band energies, 2 runs (4 atoms, 108 k-points): 4 s (bands at 27 k-points) and 6 s (bands at 88 k-points) on 4 vCPUs (Intel Xeon).", "Together these used 2.3 vCPU-minutes."]}}